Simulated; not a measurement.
{"formula": "La3Cu2Au3", "space_group": "Cmcm", "property": "plasma frequency and Fermi velocity", "method": {"name": "r²SCAN", "program": "The DFT code and BoltzTraP2 26.3.1", "known_error": "In our tests on 28 metals, its plasma frequencies missed the measured ones by 13% in the median and were mostly too high, most of all in the magnets Fe and FeSn, at 1.7 and 2.6 times the measured."}, "notes": ["BoltzTraP2 interpolated the bands from 1730 irreducible k-points. The sums over the Fermi surface are at 300 K, without spin–orbit coupling. The plasma frequency is Drude's, unscreened. All electrons are taken to have one mean free path λ, which isn't calculated. Correlations that make electrons heavier are left out."], "structure": {"cell": {"a": 4.442, "b": 10.84, "c": 15.738}, "sites": [["La", "4c", 0, 0.1296, 0.25], ["La", "8f", 0, 0.399, 0.096], ["Cu", "8f", 0, 0.3006, 0.6095], ["Au", "4c", 0, 0.8406, 0.25], ["Au", "8f", 0, 0.1115, 0.0492]], "relaxed_in": "r²SCAN", "starting_structure": "a calculated one from the Alexandria database"}, "values": {"plasma_frequency_eV": 2.95, "rms_fermi_velocity_1e5_m_per_s": 3.28, "resistivity_times_mean_free_path_1e-16_ohm_m2": 20.0, "lowest_plasma_frequency_eV": 2.41, "highest_plasma_frequency_eV": 3.62, "resistivity_times_mean_free_path_along_best_axis_1e-16_ohm_m2": 14.1, "resistivity_times_mean_free_path_along_worst_axis_1e-16_ohm_m2": 28.2}, "ground_state": {"method": "r²SCAN", "program": "dft", "energy_above_hull_meV_per_atom": 31, "magnetic_order": "none"}, "notes_on_the_results": {"notes": ["The plasma frequency is 3.62 eV along a, 2.69 along c and 2.41 along b, with a root mean square of 2.95. On their own k-mesh, these sums have 0.73 states per eV and atom at the Fermi level.", "The resistivity times λ is 14.1 × 10⁻¹⁶ Ω m² along a, 22.8 along c and 28.2 along b, with a harmonic mean of 20.0."]}, "run_times": {"this_property": ["r²SCAN single point with band energies, 12 runs (16 atoms, 120 k-points): from 14 s (bands at 54 k-points) to 2.5 min (bands at 320 k-points) on 16 vCPUs, summing to 15 min.", "BoltzTraP2, band interpolation and Boltzmann transport, 5 runs (16 atoms, 11 bands): from 2 s (114 irreducible k-points) to 27 s (1,730 irreducible k-points) on 4 vCPUs (AMD EPYC), summing to 42 s.", "Together these used 4.1 vCPU-hours."]}}